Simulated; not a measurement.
{"formula": "La3Sc2Ga3O12", "space_group": "Ia-3d", "property": "spin–orbit splittings at the band edges", "method": {"name": "r²SCAN with spin–orbit coupling", "program": "dft", "known_error": "In our tests on 11 semiconductors with no atom heavier than tellurium, r²SCAN's split-off energies were typically 5% under the measured ones (in Carrier and Wei, arXiv:cond-mat/0403409), while its gaps are usually too narrow, and its spin splittings have had only one test against measurement (Sakano et al., arXiv:1205.3005)."}, "notes": ["The bands, and so the gap, were made self-consistent with spin–orbit coupling, with no atom moved.", "The crystal has an inversion, which with time reversal keeps every level twofold, so no band's spins are split.", "The remaining notes are on the crystal's structure and ground state.", "The gap in r²SCAN is typically 20 to 30% too narrow, by our tests."], "values": {"r²SCAN_gap_without_the_coupling_eV": 3.94, "r²SCAN_gap_with_the_coupling_eV": 3.93, "valence_top_at": "Γ", "conduction_bottom_at": "Γ", "valence_spin_splitting_meV": 0, "valence_spin_splitting_coefficient_α_eV_Å": 0, "conduction_spin_splitting_meV": 0, "conduction_spin_splitting_coefficient_α_eV_Å": 0}, "structure": {"cell": {"a": 12.861}, "sites": [["La", "24c", 0.125, 0, 0.25], ["Sc", "16a", 0, 0, 0], ["Ga", "24d", 0.375, 0, 0.25], ["O", "96h", 0.0319, 0.0531, 0.6524]], "relaxed_in": "r²SCAN", "starting_structure": "a calculated one from the Materials Project"}, "ground_state": {"method": "r²SCAN", "program": "dft", "energy_above_hull_meV_per_atom": 0, "magnetic_order": "none"}, "notes_on_the_results": {"notes": ["Without the coupling, neither edge is a threefold level that lies clear of the other bands, so no split-off energy is given."]}, "run_times": {"this_property": ["r²SCAN+SOC single point with band energies (80 atoms, 2×2×2 k-mesh, with a search for the band edges over many further k-points): 98 s on 16 vCPUs (Intel Xeon)."]}}